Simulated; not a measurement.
{"formula": "MnB4", "space_group": "Immm", "property": "altermagnetism and spin splitting", "method": {"name": "r²SCAN", "program": "dft", "known_error": "Its classing of a given order agreed with a second analysis for all 137 antiferromagnets in our tests, so it is as sure as the calculated order and structure."}, "notes": ["The remaining notes are on the crystal's structure and ground state.", "A real form can lie above another if it is made at high pressure or temperature. DFT can also misrank two forms, as r²SCAN puts rutile above anatase, and hcp Co above bcc.", "r²SCAN can give a metal moments that are too large, or that the real one lacks, and can choose the wrong order."], "caution": "The crystal's structure or ground state is in some doubt; see the notes after the results.", "structure": {"cell": {"a": 2.948, "b": 4.618, "c": 5.346}, "sites": [["Mn", "2a", 0, 0, 0], ["B", "8l", 0, 0.2033, 0.3406]], "relaxed_in": "r²SCAN", "starting_structure": "a calculated one from the Materials Project"}, "values": {"is_altermagnet": false, "largest_spin_moment_within_a_sphere_μB": 0.75}, "ground_state": {"method": "r²SCAN", "program": "dft", "energy_above_hull_meV_per_atom": 12, "magnetic_order": "antiferromagnetic"}, "notes_on_the_results": {"notes": ["In the calculated order, spins are parallel out to 2.95 Å, and opposed in all of the Mn–Mn pairs at 3.83 Å and in none at 4.62 Å. The real crystal's pattern can be another.", "It isn't an altermagnet, since a translation takes one spin's atoms to the other's, which makes the two spins' bands the same at every k-point. None of the orders that were searched is one.", "The remaining notes are on the crystal's structure and ground state.", "The crystal lies 12 meV per atom above another structure of this formula, one from the Materials Project in space group Pnnm."]}}